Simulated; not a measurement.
{"formula": "Ti4Ru3Ga", "space_group": "P4/mmm", "property": "optical response and colour of a metal", "method": {"name": "r²SCAN", "program": "dft", "known_error": "In our tests on 21 metals, its reflectance near 633 nm missed the measured one by 4 percentage points in the median, but by 19 to 28 in copper, TiN and AuAl₂, and in an earlier test by 38 in VN."}, "notes": ["The spectrum is that of independent particles, without local fields or spin–orbit coupling. The free electrons' damping isn't calculated, but taken as 0.1 eV. The transitions between bands are smeared by 0.1 eV, and their lifetimes, which would smooth peaks and dips, are left out.", "A reflectance is a flat surface's at normal incidence, and the colour is that of its mirror reflection in daylight. They and ε are means over polarisations. The film is free-standing and has that mean ε, and the sunlight is AM1.5G. The sphere is far smaller than the wavelength, and a value for a range is a mean over photon energy.", "The lowest plasmon is taken as the first energy at which ε₁ rises through zero with an ε₂ under 2, or under 5 if that zero is sharp. The strongest peak of energy loss can lie far higher. Over 8 eV ε₁ often grazes zero, so the plasmon can be many eV wide, and another zero could have counted. Its energy hasn't been tested against measurement."], "values": {"unscreened_plasma_energy_of_free_electrons_eV": 2.8, "least_unscreened_plasma_energy_over_polarisations_eV": 2.28, "polarisation_of_plasmon_and_onset": "across c", "lowest_plasmon_eV": 13.76, "interband_onset_eV": null, "reflectance_percent": {"450 nm": 59, "550 nm": 56, "633 nm": 57, "650 nm": 57}, "permittivity_at_633_nm": {"ε1": 13, "ε2": 31}, "interband_ε2": {"0.5 eV": 41, "0.75 eV": 35, "1 eV": 33, "1.25 eV": 28, "1.5 eV": 28, "2 eV": 31, "3 eV": 26, "5 eV": 13}, "colour_CIELAB": {"L*": 80, "a*": 1, "b*": -2, "C*": 2}, "sunlight_absorbed_by_an_opaque_piece_percent": 43, "daylight_through_a_10_nm_film_percent": 13, "width_of_hyperbolic_range_eV": 0.0, "absorption_of_a_small_sphere_in_water_um2_per_um3": {"400 to 700 nm": 7.7, "700 to 1350 nm": 3.1}, "mean_interband_ε2_from_800_to_2500_nm": 32}, "structure": {"cell": {"a": 3.092, "c": 12.266}, "sites": [["Ti", "2g", 0, 0, 0.1229], ["Ti", "2g", 0, 0, 0.3681], ["Ru", "1c", 0.5, 0.5, 0], ["Ru", "2h", 0.5, 0.5, 0.2488], ["Ga", "1d", 0.5, 0.5, 0.5]], "relaxed_in": "r²SCAN", "starting_structure": "a calculated one from the Alexandria database"}, "ground_state": {"method": "r²SCAN", "program": "dft", "energy_above_hull_meV_per_atom": 46, "magnetic_order": "none"}, "notes_on_the_results": {"notes": ["The free electrons' plasma energy is 2.80 eV (3.0 across c and 2.3 along c). The plasmon is given for light polarised across c, where the crystal conducts best. That polarisation's ε₁ first rises through zero at 0.51 eV, but with an ε₂ of 45 that is too damped to count as a plasmon. The lowest zero that is sharp, or has little loss, is the plasmon at 13.76 eV.", "For light polarised across c, the ε₂ of the transitions between bands is already over 1 at 0.3 eV, the lowest energy that is looked at, so no onset is given. A clear window, in which it stays under 1 just above the plasmon, is looked for only where the plasmon lies under 5 eV.", "At 633 nm, depending on the polarisation, it reflects 58% across c and 55% along c, a contrast of 3 points.", "The absorption of a small sphere of it in water has no strong, clear peak between 0.5 and 5 eV, but rises to 35 μm² per μm³ by 5 eV. The sphere's plasmon needs ε₁ near −3.5 and a small ε₂.", "From 2.77 eV to 3.34 eV, ε₁ is negative for one polarisation and positive for another, and that is the widest of several such stretches. But to count as hyperbolic it has to be larger in size than ε₂ in both, and no such range is 0.05 eV wide. Within that stretch it comes nearest at 3.04 eV, where ε is 2.2 + 26i across c and −2.0 + 25i along c."]}, "run_times": {"this_property": ["r²SCAN single point with independent-particle optics (8 atoms, 512 k-points, 128-point k-mesh for the optics, 128 bands, k·p interpolation between the k-points): 72 s on 4 vCPUs (AMD EPYC)."]}}